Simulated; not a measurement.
{"fragment": "MoO2(acac)2", "formula": "MoC10H14O6", "covered_by": "CH3*, 10 in the cell, or 5.7 a nm²", "abbreviations": {"acac": "acetylacetonate, C5H7O2"}, "face": "Mo(110)", "about": "Part of a network of reactions for the thermal atomic layer deposition of Mo on itself. The slab was cut from the crystal at rev-vdW-DF2's lattice (a = 3.149 Å), and is 6.7 Å thick, with its lowest 50% of atoms held. In rev-vdW-DF2's tests of this slab with Cl, CO and an adatom, a finer k-mesh than the energies' moved an energy of adsorption by up to 0.03 eV (1.5%), a wider cell (where the site was the same) by 0.02 eV (0.8%), and more held layers by 0.02 eV (0.9%), where the percentages are of those energies' mean size. ", "method": "Plane-wave PAW DFT in our DFT code. rev-vdW-DF2 made the structures and vibrations, from starts that learned potentials proposed, and r²SCAN+rVV10, optB88-vdW and RPBE are single points on those structures. optB88-vdW is close kin to rev-vdW-DF2, so their agreement shows little. RPBE has no dispersion, so it binds large fragments too weakly, to the slab and to each other. A star marks what is adsorbed. Energies are electronic, with no zero-point energy unless they say so. PET-MAD ran with D3 dispersion. The slab is Mo100, with its lowest 50 atoms held, in a cell of 1.75 nm² by 25 Å, with a dipole correction. Its k-mesh is 2×2 shifted for structures and 3×3 for energies, which are extrapolated from a Gaussian smearing of 0.2 eV. Each energy had a search for lower electronic states. rev-vdW-DF2's also tested for a magnet, and the other methods have spin only where it found one. In a bond or a structure the slab's atoms are marked (s) and the layer's (l), and z is from the slab's highest atom under the layer alone. Atoms count as bonded within 1.22 times the sum of their covalent radii plus 0.1 Å, and hollows of different stacking aren't told apart. Wavenumbers are with the slab held still, so by the reduced mass the stretch of a bond to one of its atoms is too low, by up to about half where that atom is much the lighter. The layer is held still too, so the stretch of a heavy atom's bond to one of its light atoms can be several times too low. The layer's copies are spectators, and whatever the equation names is added to them. Every structure has that same count, which stay whole on the slab but are arranged anew, and its energy is taken against the layer alone, as its own search arranged it, which needn't be the lowest way. What is added can squeeze the spectators into the rest of a small cell, which can cost more than on a wide face at this coverage. Only a metal atom that is added, bare or in a complex, may bond to spectators, and not if one of its ligands is their like. Any other bond to one counts as another species, and so as another step. Whether such a layer would form, or last at a process's temperature, isn't tested here.", "the_layer_alone_in_rev-vdW-DF2": {"copies_by_their_bonds": {"C to 3 Mo; H to 1 Mo": 10}}, "known_errors": ["Against 9 binding energies of H, O and small molecules on Ru, Rh and Ir, derived from measurements, the mean absolute error was 0.33 eV (29% of the mean size) in rev-vdW-DF2, 0.49 (43%) in r²SCAN+rVV10, 0.33 (29%) in optB88-vdW and 0.29 (25%) in RPBE. In rev-vdW-DF2, all of them were too strong. RPBE's error is mostly that of NH₃ and two alkanes, which it binds too weakly or not at all. In rev-vdW-DF2, 7 differences between them of over 0.2 eV (0.61 on average) were 25% off, and 100% had the right sign. So rev-vdW-DF2 missed our pass mark (0.2 eV and 25%, with differences under 50% off and 85% right in sign). Trends between faces are barely tested. No measured case had a halogen, a precursor or a large ligand, or was on Mo or a compound.", "In all 26 whole reactions that were checked against tabulated enthalpies (of metal halides, carbonyls and RuO₄), all four methods put the way from the gaseous precursor to the film too far uphill, by a mean 1.6 to 1.9 eV a molecule (47% to 57% of the mean size). Their spread doesn't show this error, and how it's shared among the steps is unknown.", "That check is of clean faces. Among spectators only two values were checked, water's binding among O on Ru and CO's barrier to burning among O on Rh (with 0.44 of a layer, against the measured 0.5), and the mean absolute error was 0.18 eV (20% of the mean size) in rev-vdW-DF2, 0.33 (37%) in r²SCAN+rVV10, 0.18 (21%) in optB88-vdW and 0.27 (30%) in RPBE. These are too few for a pass.", "A lower arrangement may exist. A fragment that is no step's reactant has seldom had such a start.", "Of 161 random states and tops on covered faces, a search twice as long from another seed found one lower by over 0.1 eV for 29 (18%), by 1.12 eV at most, and only a higher one for 25. It found one for 1 of the 2 that had none.", "In 14 random cases with no spin in the narrower cells, VASP's r²SCAN+rVV10 gave the saddles' heights over their two ends within 0.008 eV of this program's on average (1.0% of their mean size), and 0.04 eV at worst."], "search": "The learned potential PET-MAD relaxed 56 starts, and then 32 changes to the lowest. The starts brought the free molecule down onto the layer or into a hole in it, or took its poses from the clean face, so a lower form may lie behind a barrier. Some were set aside, as it broke up (2 starts). Another learned potential relaxed the lowest again. DFT relaxed 5 of the proposed structures. The given state is from one that was taken from the path of a step.", "reaction": "MoO2(acac)2(g) → MoO2(acac)2*", "its_energy_eV": {"covered": {"rev-vdW-DF2": -3.87, "r²SCAN+rVV10": -4.33, "optB88-vdW": -4.15, "RPBE": -0.15, "range": "4.18 eV, 134% of their mean size (0.46 eV without RPBE)", "signs": "agree"}, "clean": {"rev-vdW-DF2": -6.0, "r²SCAN+rVV10": -6.67, "optB88-vdW": -5.95, "RPBE": -2.74}}, "rise_from_the_clean_face_eV": {"r²SCAN+rVV10": 2.33, "optB88-vdW": 1.8, "RPBE": 2.59, "signs": "agree"}, "entrance": "PET-MAD pressed the molecule through the layer onto the slab and lifted it off in several ways, and DFT relaxed only the highest point of the lowest one or two, with the height of its centre held and springs that keep its bonds from stretching far, which can raise it. A point whose layer then moved by over 0.8 Å is passed over, so the easiest way in may be lower. It lay 4.0 Å from the slab, and at -0.63 eV against the free molecule in rev-vdW-DF2. So no clear barrier over the gas was seen, but the potential may hide one further in.", "in_rev-vdW-DF2": {"bonded": "Mo to 4 Mo; C to 2 Mo; H to 1 Mo; C to 1 Mo; O to 1 Mo; O to 3 Mo (×2)", "bonded_on_the_clean_face": "Mo to 4 Mo; C to 1 Mo (×2); C to 3 Mo; H to 1 Mo; O to 1 Mo; O to 3 Mo (×2)", "bonds_to_the_slab_Å": {"Mo1–Mo(s)": [2.61, 2.93, 2.99, 3.26], "C8–Mo(s)": [2.36, 2.52], "H9–Mo(s)": [2.14], "C10–Mo(s)": [2.24], "O15–Mo(s)": [2.05], "O30–Mo(s)": [2.05, 2.07, 2.22], "O31–Mo(s)": [2.09, 2.11, 2.12]}, "own_bonds_Å": {"C2–C6": 1.5, "Mo1–O7": 2.08, "C6–O7": 1.28, "C6–C8": 1.45, "C8–C10": 1.54, "C10–C11": 1.52, "Mo1–O15": 2.11, "C10–O15": 1.44, "C16–C20": 1.5, "Mo1–O21": 2.08, "C20–O21": 1.29, "C20–C22": 1.4, "C22–C24": 1.4, "C24–C25": 1.51, "Mo1–O29": 2.09, "C24–O29": 1.28, "Mo1–O30": 2.22, "Mo1–O31": 2.08}, "bader_charge_e": -2.63, "bader_charges_e": {"Mo1": 1.66, "C2": 0.01, "C6": 0.75, "O7": -1.11, "C8": -0.33, "C10": 0.21, "C11": 0.03, "O15": -1.05, "C16": 0.02, "C20": 0.73, "O21": -1.13, "C22": -0.05, "C24": 0.75, "C25": 0.01, "O29": -1.11, "O30": -1.1, "O31": -1.1}, "work_function_eV": {"the_layer_alone": 3.5, "with_it": 3.41}, "wavenumbers_cm-1": "47 54 65 78 92 97 109 119 131 140 162 168 182 188 207 219 228 239 243 250 272 276 297 311 347 370 383 415 421 436 449 452 464 498 505 534 542 551 573 577 641 652 679 769 770 827 889 929 932 965 979 989 1000 1008 1013 1015 1037 1072 1096 1130 1182 1260 1263 1332 1339 1342 1346 1380 1394 1413 1415 1418 1420 1424 1432 1439 1452 1511 1520 2636 2891 2926 2942 2950 2980 2998 2999 3001 3020 3046 3047 3048 3113", "to_the_nearest_spectators_Å": ["H14–H(l) 1.95", "H9–H(l) 2.15", "H5–H(l) 2.17"]}, "doubts": ["Some of these results are doubtful; see the notes after them."], "notes_on_the_results": {"doubts": ["In rev-vdW-DF2 1 of 4 starts of MoO2(acac)2* on the clean face didn't stay as they were. The lowest of those became MoO(acac)2* + O*, 0.04 eV below the given state, which may be short-lived."]}, "run_times": ["a search for a fragment's layers with the learned potential PET-MAD (188 atoms): 8,677 s on 16 vCPUs (Intel Xeon).", "anneals by molecular dynamics, and relaxations with a learned potential, and not DFT (140 atoms): 128 s on one shared H100.", "relaxations with a learned potential, and not DFT, 2 runs (140 to 171 atoms): 3 s each on one shared H100.", "rev-vdW-DF2 relaxation of a slab in our DFT code, 9 runs (140 to 171 atoms): 132 to 2,241 s each on 16 vCPUs (AMD EPYC, Intel Xeon).", "rev-vdW-DF2 single point on a slab in our DFT code, with a search for lower electronic states, 4 runs (140 atoms): 81 to 1,208 s each on 16 vCPUs (AMD EPYC, Intel Xeon).", "a search for a fragment's poses with the learned potential PET-MAD (131 atoms): 2,301 s on 16 vCPUs (AMD EPYC).", "a search for a fragment's poses among spectators with the learned potential PET-MAD (171 atoms): 2,183 s on 16 vCPUs (Intel Xeon).", "r²SCAN+rVV10 single point on a slab in our DFT code, with a search for lower electronic states, 4 runs (140 to 171 atoms): 318 to 787 s each on 16 vCPUs (AMD EPYC, Intel Xeon).", "optB88-vdW single point on a slab in our DFT code, with a search for lower electronic states, 4 runs (140 to 171 atoms): 108 to 294 s each on 16 vCPUs (AMD EPYC, Intel Xeon).", "RPBE single point on a slab in our DFT code, with a search for lower electronic states, 4 runs (140 to 171 atoms): 129 to 167 s each on 16 vCPUs (AMD EPYC, Intel Xeon).", "a run of our DFT code that needed more memory, 4 runs (140 to 171 atoms): 281 to 1,144 s each on 16 vCPUs (AMD EPYC, Intel Xeon).", "rev-vdW-DF2 single point on a slab in our DFT code, with a search for lower electronic states, 4 runs (140 to 171 atoms): 312 to 453 s each on 32 vCPUs (AMD EPYC).", "rev-vdW-DF2 force constants of an adsorbate by finite differences in our DFT code, 6 runs (171 atoms): 1,056 to 5,044 s each on 16 vCPUs (AMD EPYC, Intel Xeon).", "rev-vdW-DF2 relaxation with a molecule's height held in our DFT code, with the learned potential PET-MAD choosing the steps, 2 runs (171 atoms): 1,460 to 2,484 s each on 16 vCPUs (AMD EPYC, Intel Xeon)."]}